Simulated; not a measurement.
{"material": "perovskite SrZrO₃ with 1 La for Sr and 1 Na for Sr in 8 formula units, in the lowest arrangement found, stress-free", "wanted": "its permittivity, soft modes and gap, as a capacitor's dielectric", "series": ["perovskite SrMO₃ with 1 La for Sr and 1 Na for Sr in 8 formula units, in the lowest arrangement found, stress-free: M changes", "perovskite SrZrO₃ with 1 La for Sr in 8 formula units, made neutral, in the lowest arrangement found, stress-free: what makes it neutral changes", "perovskite AZrO₃ with 1 La for A and 1 Na for A in 8 formula units, in the lowest arrangement found, stress-free: A changes", "perovskite SrZrO₃ with 1 La for Sr and 1 M for Sr in 8 formula units, in the lowest arrangement found, stress-free: M changes", "perovskite SrZrO₃ with 1 M for Sr and 1 Na for Sr in 8 formula units, in the lowest arrangement found, stress-free: M changes"], "method": "Plane-wave PAW DFT in VASP 6.6.1 (a patched build, r10 and r13), at 0 K and without spin, in a neutral periodic cell, Sr₆LaNaZr₈O₂₄. It has a cutoff of 600 eV, mostly the GW potentials, a correction for Pulay stress, and 8 k-points, moved a quarter of a step off Γ. The learned potential PET-MAD relaxed all 3 distinct arrangements of the added and missing atoms. It then searched for distortions from 40 shaken starts, and PBEsol relaxed its lowest 3 minima and went on from the lowest. Each functional relaxed the atoms and the lattice itself, and went on downhill wherever a vibration at Γ was unstable, alone or with a strain, whose stiffness was taken from the learned potential. So only distortions with this cell's period were tried. Force constants are by central differences: along all 117 directions in PBEsol, and along the soft and polar ones (26 in r²SCAN+rVV10 and 22 in the LDA) in the others, with PBEsol's between the rest. Optical permittivities and Born charges are by perturbation theory, which VASP doesn't have for meta-GGAs. So each permittivity that is labelled r²SCAN+rVV10 has that functional's structure and forces, but PBEsol's optical part and Born charges on that structure. For fields of 1 MV/cm, the atoms are relaxed at fixed strain under the field's forces on their zero-field Born charges, with the symmetry that the field leaves. Gaps are on a finer mesh through Γ. A hybrid's is for the r²SCAN+rVV10 structure, as PBEsol's gap there plus the hybrid's change from it on a coarse mesh. The dielectric-dependent hybrid is PBE0 with its share of exact exchange set to 1 over PBEsol's mean optical permittivity there. In r²SCAN+rVV10 the force on an atom of Na has a numerical ripple as it crosses the real-space grid. That was measured by sliding the whole crystal rigidly, at one k-point, and taken off the force constants, though some of it remains in the structure and in the values in a field. ", "definitions": "Permittivities are relative and at fixed strain, for one domain with classical ions at 0 K, and have no part from moving walls, hopping defects or carriers. a, b and c are the conventional axes of the ideal perovskite structure, as this cell deforms them. Where it shears them, values along a, b and c are along the three perpendicular directions that lie nearest to them. A mean is a third of the trace. A numerical range is for every force constant being 0.1 eV/Å² stiffer or softer, and a permittivity is given as over a value where a direction that carries a dipole is too flat to resolve. The permittivity between two fields is the change in electric displacement over the change in field, each applied to the relaxed cell. An axis's soft mode is the lowest transverse vibration that gives at least a tenth of the ions' permittivity along it, or else the one that gives most. Where several give about a tenth, a slight change in the forces can change which that is. A negative frequency is an imaginary one. A polar distortion is one that allows a polarisation which the ions on their ideal sites wouldn't, and may be only a dopant's off-centring. Shifts are from the nearest ideal sites, less the anions' mean shift. Their polarisation has no part from the electrons, and includes that of the atoms that move around a dopant or vacancy, which isn't ferroelectricity. Space groups hold within 0.012 Å, and coordinations are Hoppe's effective ones. A cell's framework is the bonds of the cations on Zr's sites, up to 1.3 times each one's mean length. The cell counts as its phase while it keeps most of the ideal framework's bonds, gains few others, and keeps roughly its shape, so it may be tilted, distorted, or rebuilt around a dopant.", "known_errors": ["Against measurements, where the first method is judged by marks that were set beforehand. In these checks alone, a cell with any polar distortion counts as having a 1/ε of 0, since none of the measured crystals is ferroelectric.", "1/ε of zirconates, hafnates, scandates and like perovskites at room temperature, in r²SCAN+rVV10, PBEsol and the LDA: 22 values are off by a mean 10%, 13% and 11%, or with signs −2.5%, −8% and −2.3% (mark 20%). That passes.", "1/ε between undoped oxides or their axes, in r²SCAN+rVV10, PBEsol and the LDA: 20 changes are off by 23%, 24% and 26% of their mean size (mark 50%); the sign is right in 20, 20 and 20 of 20 (mark 80%). That passes. Scored again afterwards, with each polar cell's own permittivity: 20 changes are off by 24%, 26% and 26% of their mean size; the sign is right in 20, 19 and 20 of 20.", "1/ε with doping or alloying, in rutile, perovskites and MgO, where Al in rutile has only a sign, in r²SCAN+rVV10, PBEsol and the LDA: 7 changes are off by 132%, 122% and 136% of their mean size (mark 50%); the sign is right in 8, 5 and 7 of 10 (mark 80%). That misses. Scored again afterwards, with each polar cell's own permittivity: 7 changes are off by 62%, 72% and 63% of their mean size; the sign is right in 8, 6 and 7 of 10.", "The permittivity in a field has no check against measurements for such oxides.", "Undoped oxides' soft modes at room temperature, in r²SCAN+rVV10, PBEsol and the LDA: 11 values are off by a mean 17%, 27% and 15%, or with signs −14%, −27% and −9% (mark 15%). That misses.", "Undoped oxides' lattice constants at room temperature, in r²SCAN+rVV10, PBEsol and the LDA: 12 values are off by a mean 0.2%, 0.3% and 1.2%, or with signs −0.2%, −0.3% and −1.2% (mark 0.5%). That passes.", "Undoped oxides' optical permittivity, which for the first method is PBEsol's on its structure, in r²SCAN+rVV10, PBEsol and the LDA: 7 values are off by a mean 15%, 16% and 15%, or with signs 15%, 16% and 15% (mark 10%). That misses.", "Undoped oxides' gaps, mostly optical ones, in HSE06, the dielectric-dependent hybrid, r²SCAN+rVV10, PBEsol and the LDA: 18 values are off by a mean 8%, 6%, 29%, 42% and 40%, or with signs −2.6%, 3.0%, −29%, −42% and −40% (mark 10%); 11 changes are off by 38%, 20%, 38%, 48% and 43% of their mean size (mark 50%); the sign is right in 10, 11, 10, 9 and 10 of 11 (mark 80%). That passes.", "A ferroelectric cell's permittivity is that of one frozen domain. So a dopant or strain that makes it more polar can lower it here, and yet raise it at room temperature, by bringing the Curie point nearer. No such permittivity has a check against measurements.", "A finer k-mesh moved a soft mode's force constant by up to 0.1 eV/Å² in rutile, anatase and SrTiO₃, which is about 3% of a permittivity of 100, and 30% of one of 1,000. Equivalent axes can differ by as much. Four cases were repeated whole on finer meshes, which moved their gaps by under 1%.", "In the first 63 repeats in Quantum ESPRESSO, with other potentials, PBEsol's 1/ε differed by a median 3%. Soft crystals differed more: KTaO₃'s permittivity was about 330 here and 2,500 there, and BaO's 109 and 75.", "A doped cell is one arrangement, and not an average over them. So the arrangement, and the cell's shape, can decide the sign of a change, and of a trend with the share.", "The learned potential slightly favours polar forms. Of the first 135 cells that were searched again from another seed, two ended lower, by 1 and 4 meV per formula unit. "], "doubts": ["Some of these results are doubtful; see the notes after them."], "static_permittivity_along_a_b_c": {"r²SCAN+rVV10": [33.9, 34.2, 35.3], "PBEsol": [36.8, 37.2, 36.8]}, "mean_static_permittivity": {"r²SCAN+rVV10": 34.5, "PBEsol": 36.9}, "principal_static_permittivities": {"r²SCAN+rVV10": [31.1, 33.9, 38.4], "PBEsol": [33.6, 36.8, 40.4]}, "optical_permittivity_along_a_b_c": {"PBEsol on the r²SCAN+rVV10 structure": [4.67, 4.71, 4.69], "PBEsol": [4.67, 4.7, 4.7]}, "along b (the most polarisable axis in PBEsol)": {"static_permittivity's_numerical_range": {"r²SCAN+rVV10": [33.1, 35.6], "PBEsol": [35.8, 39.0]}, "permittivity_between_fields_of_±1_MV_per_cm": {"r²SCAN+rVV10": 33.8, "PBEsol": 37.2}, "polarisation_gained_in_each_field_uC_per_cm2": {"r²SCAN+rVV10": [2.95, 2.86], "PBEsol": [3.24, 3.17]}, "energy_stored_in_each_field_J_per_cm3": {"r²SCAN+rVV10": [1.45, 1.42], "PBEsol": [1.61, 1.57]}}, "its_share_of_the_ions'_permittivity": {"r²SCAN+rVV10": [0.26, 0.13], "PBEsol": [0.11, 0.15, 0.13]}, "the_cell's_lowest_and_highest_optical_vibration_per_cm": {"PBEsol": [66, 775]}, "gap_eV": {"r²SCAN+rVV10": 4.37, "PBEsol": 3.84, "HSE06": 5.45, "dielectric-dependent hybrid": 5.86}, "dielectric-dependent_hybrid's_share_of_exact_exchange": 0.213, "space_group": {"r²SCAN+rVV10": "Pm, with a polar distortion", "PBEsol": "Pm, with a polar distortion", "LDA": "Pm, with a polar distortion"}, "a_b_c_A": {"r²SCAN+rVV10": [4.089, 4.089, 4.093], "PBEsol": [4.078, 4.079, 4.085]}, "angles_deg": {"r²SCAN+rVV10": [89.4, 90.0, 90.0], "PBEsol": [89.3, 90.0, 90.0]}, "volume_per_formula_unit_A3": {"r²SCAN+rVV10": 68.43, "PBEsol": 67.94}, "mean_polar_shift_of_Zr_along_a_b_c_A": {"r²SCAN+rVV10": [0.0, 0.01, 0.025], "PBEsol": [0.0, 0.012, 0.028]}, "polarisation_of_the_ions'_shifts_by_formal_charges_uC_per_cm2": {"r²SCAN+rVV10": 5.7, "PBEsol": 6.5}, "mean_angle_at_the_anions_that_join_octahedra_deg": {"r²SCAN+rVV10": 154.3, "PBEsol": 153.9}, "what_explains_them_in_r²SCAN+rVV10": {"by_element": {"Sr": {"mean_bond_A": 2.653, "shortest_bond_A": 2.483, "coordination": 7.7, "largest_shift_A": 0.25, "mean_PBEsol_born_charge_along_a_b_c_e": [2.46, 2.46, 2.55]}, "La": {"mean_bond_A": 2.559, "shortest_bond_A": 2.422, "coordination": 7.4, "largest_shift_A": 0.24, "mean_PBEsol_born_charge_along_a_b_c_e": [3.93, 4.33, 3.8]}, "Na": {"mean_bond_A": 2.589, "shortest_bond_A": 2.436, "coordination": 5.2, "largest_shift_A": 0.05, "mean_PBEsol_born_charge_along_a_b_c_e": [1.17, 1.24, 1.13]}, "Zr": {"mean_bond_A": 2.097, "shortest_bond_A": 2.061, "coordination": 6.0, "largest_shift_A": 0.07, "mean_PBEsol_born_charge_along_a_b_c_e": [5.9, 5.9, 5.86]}, "O": {"largest_shift_A": 0.54, "mean_PBEsol_born_charge_along_a_b_c_e": [-2.79, -2.82, -2.8]}}, "framework's_bonds": {"ideal": 48, "lost": 0, "new": 0}, "valence_edge": {"over_the_mean_potential_at_the_oxygen_cores_eV": 121.49, "elements'_shares": {"O": 0.95}}, "conduction_edge": {"over_the_mean_potential_at_the_oxygen_cores_eV": 125.87, "elements'_shares": {"Zr": 0.83, "O": 0.08, "Sr": 0.08}}}, "changes": {"from": "perovskite SrZrO₃, stress-free", "1000 over the mean static permittivity": {"r²SCAN+rVV10": -0.1, "PBEsol": 0.3, "methods_agree_on_the_sign": "too close to tell"}, "the permittivity between fields of ±1 MV/cm along the most polarisable axis": {"r²SCAN+rVV10": -2.1, "PBEsol": -2.2, "methods_agree_on_the_sign": "yes"}, "the gap, in eV": {"r²SCAN+rVV10": 0.07, "PBEsol": 0.08, "HSE06": 0.1, "dielectric-dependent hybrid": 0.09, "methods_agree_on_the_sign": "yes"}}, "r²SCAN+rVV10_structure": {"cell_A": [[8.178, 0.0, 0.0], [0.0, 8.177, 0.04], [0.0, 0.04, 8.186]], "fractional_positions": {"Sr": "0.0000 0.0179 0.0105; 0.0000 0.5159 0.0229; 0.0000 0.5179 0.5145; 0.5000 0.9794 0.9874; 0.5000 0.9908 0.4839; 0.5000 0.4791 0.4879", "La": "0.0000 0.0149 0.5233", "Na": "0.5000 0.5005 0.0040", "Zr": "0.2524 0.2514 0.2474; 0.2526 0.2542 0.7541; 0.2518 0.7500 0.2500; 0.2525 0.7460 0.7534; 0.7476 0.2514 0.2474; 0.7474 0.2542 0.7541; 0.7482 0.7500 0.2500; 0.7475 0.7460 0.7534", "O": "0.1988 0.2805 0.9990; 0.0000 0.1950 0.2867; 0.2909 0.0002 0.2109; 0.2829 0.2083 0.4988; 0.0000 0.2678 0.6959; 0.2068 0.9993 0.7789; 0.2901 0.7145 0.0007; 0.0000 0.7808 0.2066; 0.2080 0.5000 0.2866; 0.2032 0.7950 0.5000; 0.0000 0.7066 0.7813; 0.2770 0.4999 0.6984; 0.8012 0.2805 0.9990; 0.5000 0.2976 0.2239; 0.7091 0.0002 0.2109; 0.7171 0.2083 0.4988; 0.5000 0.2168 0.7895; 0.7932 0.9993 0.7789; 0.7099 0.7145 0.0007; 0.5000 0.7249 0.3075; 0.7920 0.5000 0.2866; 0.7968 0.7950 0.5000; 0.5000 0.7955 0.7180; 0.7230 0.4999 0.6984"}}, "notes_on_the_results": {"doubts": ["In r²SCAN+rVV10, PBEsol and the LDA the cell is polar, so its permittivity may be a frozen ferroelectric's, and far from that at room temperature."]}, "run_times": ["a search with the learned potential PET-MAD (40 atoms): 192 s on 16 vCPUs (AMD EPYC).", "PBEsol relaxation in VASP, 4 runs (40 atoms): 298 to 594 s each on 32 vCPUs (AMD EPYC, Intel Xeon).", "PBEsol forces on displaced atoms in VASP, 8 runs (40 atoms): 1,117 to 2,757 s each on 32 vCPUs (AMD EPYC, Intel Xeon).", "r²SCAN+rVV10 relaxation in VASP, 2 runs (40 atoms): 790 to 1,221 s each on 32 vCPUs (AMD EPYC, Intel Xeon).", "PBEsol permittivity and Born charges by perturbation theory in VASP, 2 runs (40 atoms): 2,194 to 2,211 s each on 32 vCPUs (AMD EPYC).", "r²SCAN+rVV10 forces on displaced atoms in VASP, 9 runs (40 atoms): 729 to 2,987 s each on 32 vCPUs (AMD EPYC, Intel Xeon).", "r²SCAN+rVV10 forces on a crystal that slides across the grid in VASP, 3 runs (40 atoms): 175 to 2,015 s each on 16 vCPUs (AMD EPYC).", "r²SCAN+rVV10 relaxation under constant forces in VASP, 3 runs (40 atoms): 1,581 to 1,754 s each on 32 vCPUs (AMD EPYC, Intel Xeon).", "r²SCAN+rVV10 levels on a fine mesh in VASP (40 atoms): 1,119 s on 32 vCPUs (AMD EPYC).", "PBEsol relaxation under constant forces in VASP, 2 runs (40 atoms): 354 to 388 s each on 32 vCPUs (AMD EPYC).", "PBEsol levels on a fine mesh in VASP, 2 runs (40 atoms): 900 to 1,007 s each on 32 vCPUs (AMD EPYC, Intel Xeon).", "LDA relaxation in VASP (40 atoms): 363 s on 32 vCPUs (Intel Xeon).", "LDA forces on displaced atoms in VASP, 3 runs (40 atoms): 263 to 1,484 s each on 32 vCPUs (AMD EPYC).", "LDA permittivity and Born charges by perturbation theory in VASP (40 atoms): 4,234 s on 32 vCPUs (Intel Xeon).", "LDA relaxation under constant forces in VASP, 2 runs (40 atoms): 285 to 431 s each on 32 vCPUs (AMD EPYC, Intel Xeon).", "LDA levels on a fine mesh in VASP (40 atoms): 639 s on 32 vCPUs (AMD EPYC).", "HSE06 single point in VASP (40 atoms): 1,191 s on 32 vCPUs (Intel Xeon).", "dielectric-dependent hybrid single point in VASP (40 atoms): 907 s on 32 vCPUs (Intel Xeon)."]}